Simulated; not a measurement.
{"formula": "Y5Ni19", "space_group": "R-3m", "property": "electric field gradients and quadrupole couplings", "method": {"name": "r²SCAN", "program": "our DFT code", "known_error": "In our tests on 74 crystals, none a known magnet or with a U, 83 quadrupole couplings lay typically 10% from the measured ones, but small ones can be far off, and in four salts with nearly degenerate d orbitals Fe's Mössbauer splittings were mostly 1.6 to 3 times too large."}, "notes": ["The gradients are for atoms at rest. Vzz is the tensor's principal value of largest size. A coupling is the size of eQVzz/h, for the isotope's tabulated quadrupole moment Q (Stone, IAEA, INDC(NDS)-0833, 2021). A site's number counts its element's sites in the structure's order.", "The gradients are those of the magnetic state, whose order, uneven filling of the orbitals or slight distortion can give a site a gradient or an asymmetry that the structure's symmetry forbids. Where it makes a site's atoms differ, the largest is given. An NQR line leaves out the hyperfine field of that order, which would split it."], "caution": "Some of these results are doubtful; see the notes after them.", "values": {"sites": {"Y1": {"Vzz_1e21_V_per_m2": 6.69, "asymmetry": 0.0}, "Y2": {"Vzz_1e21_V_per_m2": 7.19, "asymmetry": 0.0}, "Y3": {"Vzz_1e21_V_per_m2": 0.67, "asymmetry": 0.0}, "Ni1": {"Vzz_1e21_V_per_m2": -3.29, "asymmetry": 0.0, "Vzz_axis": "along c", "isotope": "61Ni", "quadrupole_coupling_size_MHz": 12.9, "highest_NQR_line_MHz": 6.44}, "Ni2": {"Vzz_1e21_V_per_m2": 0.47, "asymmetry": 0.0, "Vzz_axis": "along c", "isotope": "61Ni", "quadrupole_coupling_size_MHz": 1.84, "highest_NQR_line_MHz": 0.92}, "Ni3": {"Vzz_1e21_V_per_m2": 0.69, "asymmetry": 0.0, "Vzz_axis": "along c", "isotope": "61Ni", "quadrupole_coupling_size_MHz": 2.68, "highest_NQR_line_MHz": 1.34}, "Ni4": {"Vzz_1e21_V_per_m2": 1.12, "asymmetry": 0.0, "Vzz_axis": "along c", "isotope": "61Ni", "quadrupole_coupling_size_MHz": 4.37, "highest_NQR_line_MHz": 2.19}, "Ni5": {"Vzz_1e21_V_per_m2": -2.94, "asymmetry": 0.73, "Vzz_axis": "at 45° to its shortest bond (to Ni)", "isotope": "61Ni", "quadrupole_coupling_size_MHz": 11.5, "highest_NQR_line_MHz": 6.25}, "Ni6": {"Vzz_1e21_V_per_m2": -1.59, "asymmetry": 0.98, "isotope": "61Ni", "quadrupole_coupling_size_MHz": 6.22, "highest_NQR_line_MHz": 3.57}}}, "structure": {"cell": {"a": 4.884, "c": 47.657}, "sites": [["Y", "3a", 0, 0, 0], ["Y", "6c", 0, 0, 0.0783], ["Y", "6c", 0, 0, 0.1516], ["Ni", "3b", 0, 0, 0.5], ["Ni", "6c", 0, 0, 0.2508], ["Ni", "6c", 0, 0, 0.3333], ["Ni", "6c", 0, 0, 0.4157], ["Ni", "18h", 0.1663, 0.8337, 0.2101], ["Ni", "18h", 0.1666, 0.8334, 0.2924]], "relaxed_in": "r²SCAN", "starting_structure": "a guess, made by putting other elements into another crystal's structure, and relaxing or resizing it with learned potentials"}, "ground_state": {"method": "r²SCAN", "program": "our DFT code", "energy_above_hull_meV_per_atom": 0, "magnetic_order": "ferromagnetic", "kind_of_order_is_decided_in_this_method": false}, "notes_on_the_results": {"notes": ["By Löwdin's projections, Ni1's d orbitals hold 8.87 electrons, and dxy + dx²−y² − (dxz + dyz)/2 − dz² is +0.11, with z along the axis of Vzz; Ni5's d orbitals hold 8.85 electrons, and dxy + dx²−y² − (dxz + dyz)/2 − dz² is +0.08, with z along the axis of Vzz; Ni6's d orbitals hold 8.83 electrons, and dxy + dx²−y² − (dxz + dyz)/2 − dz² is +0.10, with z along the axis of Vzz. These counts move charge from anions to cations, so they compare only between sites with like neighbours, and to about 0.03 electron. A positive imbalance makes Vzz more positive, but uneven p orbitals, which aren't counted, often outweigh it.", "The gradient at Ni1, Ni2, Ni3, Ni4, Ni5 and Ni6 is less sure than the known error says. In our repeats of gradients over 0.3 × 10²¹ V/m² that passed our other checks, our DFT code's and VASP's sizes differed by over a quarter at 17 of 48 sites of Ni and 12 of 44 of Ir, against 4% of all others.", "At Y1, Y2 and Y3, a coarser mesh of k-points may change the gradient by up to a quarter, or by 0.04 × 10²¹ V/m² where it is small.", "Where the asymmetry is near 1, Vzz's sign and axis say little.", "The remaining notes are on the crystal's structure and ground state.", "The magnetic order is undecided, since the lowest states are too close to rank with confidence. DFT often gives a metal weak moments that the real one lacks, so this one's may not be real."]}, "run_times": {"this_property": ["Our DFT code, r²SCAN single point with electric field gradients, 2 runs (24 atoms, spin-polarised): 3.1 min (338 k-points) and 4.4 min (675 k-points) on 16 vCPUs (Intel Xeon).", "Our DFT code, r²SCAN single point (24 atoms, 338 k-points, spin-polarised): 3.5 min on 16 vCPUs (Intel Xeon).", "Together these used 2.9 vCPU-hours."]}}